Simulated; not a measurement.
{"step": "AlH(CH3)F* → AlHF* + CH3*", "face": "RuAl(110)", "about": "Part of a network of reactions for the thermal atomic layer deposition of RuAl on itself. The slab was cut from the crystal at rev-vdW-DF2's lattice (a = 2.993 Å), and is 6.3 Å thick, with its lowest 50% of atoms held and Al and Ru outermost. In rev-vdW-DF2 its surface energy is 42% above that of the lowest face that was tried, (100), at chemical potentials midway between those of the film's equilibria with its two neighbouring solids. In rev-vdW-DF2's tests of this slab with Cl, CO and an adatom, a finer k-mesh than the energies' moved an energy of adsorption by up to 0.007 eV (0.4%), a wider cell (where the site was the same) by 0.01 eV (0.6%), and more held layers by 0.05 eV (2.7%), where the percentages are of those energies' mean size. The clean slab has no moment in rev-vdW-DF2, but r²SCAN+rVV10 has a magnetic state that is 1 meV an atom lower, which isn't used.", "method": "Plane-wave PAW DFT in our DFT code. rev-vdW-DF2 made the structures and vibrations, from starts that learned potentials proposed, and r²SCAN+rVV10, optB88-vdW and RPBE are single points on those structures. optB88-vdW is close kin to rev-vdW-DF2, so their agreement shows little, and RPBE has no dispersion, so it binds large fragments too weakly. A star marks what is adsorbed. Each fragment is alone in its cell on a clean face, where a film that grows is crowded and rough. Energies are electronic, with no zero-point energy unless they say so. The slab is Al32Ru32, with its lowest 32 atoms held, in a cell of 1.01 nm² by 25 Å, with a dipole correction. Its k-mesh is 2×2 shifted for structures and 3×3 for energies, which are extrapolated from a Gaussian smearing of 0.2 eV. Each energy had a search for lower electronic states. rev-vdW-DF2's also tested for a magnet, and the other methods have spin only where it found one. Wavenumbers are with the slab held still, so by the reduced mass the stretch of a bond to one of its atoms is too low, by up to about half where that atom is much the lighter. Reactants and products are each at their lowest found, and apart, from runs that aren't among those timed here. Free molecules and solids were relaxed in rev-vdW-DF2 too, in cells and meshes of their own, and each method has one cutoff for them and the slab. Atoms count as bonded within 1.22 times the sum of their covalent radii plus 0.1 Å, and hollows of different stacking aren't told apart.", "search": "The learned potential PET-MAD began 18 scans and 40 guesses with the bonds half made, and refined the lowest, which it also tried at 24 other places. Another learned potential climbed from 32 copies of the lowest tops. DFT tried 2 of the lowest paths, and a lower one may exist. Moves between sites and conformers are taken to be faster than the step. One calculator jumped between all these structures, which is the likely cause of any warning on its trajectory's energy.", "known_errors": ["Against 15 barriers of small molecules on Ru, Rh, Ir and NiAl, derived from measurements (three are those of functionals that match molecular beams, one of them RPBE), the mean absolute error was 0.41 eV (46% of the mean size) in rev-vdW-DF2, 0.50 (55%) in r²SCAN+rVV10, 0.35 (39%) in optB88-vdW and 0.16 (18%) in RPBE. On average rev-vdW-DF2 put the 7 from the gas 0.56 eV (77%) too low, the 5 splittings on the surface 0.29 eV (31%) too low and the 3 recombinations 0.28 eV (22%) too high. In rev-vdW-DF2, 29 differences between them of over 0.2 eV (0.87 on average) were 58% off, and 86% had the right sign. So rev-vdW-DF2 missed our pass mark (0.2 eV and 25%, with differences under 50% off and 85% right in sign). RPBE met it. Trends between faces are barely tested. No measured case had a halogen, a precursor or a large ligand, or was on Mo or a silicide.", "In all 26 whole reactions that were checked against tabulated enthalpies (of metal halides, carbonyls and RuO₄), all four methods put the way from the gaseous precursor to the film too far uphill, by a mean 1.6 to 1.9 eV a molecule (47% to 57% of the mean size). Their spread doesn't show this error, and how it's shared among the steps is unknown.", "A random 162 steps were searched again on PET-MAD alone, about three times as hard and from another seed. In rev-vdW-DF2 its top was over 0.1 eV lower (about 14% of a typical barrier) in 24, and that much higher in 11. Only 10 of the lower ones were converged saddles that lead to the products, and those were at most 0.5 eV lower.", "As a test of the program alone, VASP made r²SCAN+rVV10 single points on the same structures for 1099 steps of smaller fragments without spin. Its barriers differed from our DFT code's by a mean 0.004 eV (0.6% of their mean size), and by at most 0.03."], "outcome": "On the lowest proposed path DFT couldn't converge this step's saddle, so the barrier is only an estimate, which may be too high or too low. The top is no stationary point: DFT relaxed it with its reacting coordinates held where PET-MAD's path was highest, and with springs on any other bond within the adsorbate that was about to part. ", "reaction_energy_eV": {"rev-vdW-DF2": -0.21, "r²SCAN+rVV10": -0.33, "optB88-vdW": -0.05, "RPBE": -0.04, "range": "0.29 eV, 184% of their mean size (0.28 eV without RPBE)", "signs": "agree"}, "in_rev-vdW-DF2": {"apart": {"AlH(CH3)F*": "Al to 2 Al and 2 Ru; F to 1 Al; H to 1 Ru", "AlHF*": "Al to 2 Al and 2 Ru; H to 1 Ru", "CH3*": "C to 1 Al and 2 Ru"}, "at_the_top": {"bonds_to_the_slab_Å": {"Al1–Ru(s)": [2.45, 2.54], "Al1–Al(s)": [2.77], "C2–Ru(s)": [2.46], "H7–Ru(s)": [1.68]}, "own_bonds_Å": {"Al1–C2": 2.08, "C2–H3": 1.11, "C2–H4": 1.1, "C2–H5": 1.1, "Al1–F6": 1.67, "Al1–H7": 1.89}, "bader_charge_e": 0.32, "bader_charges_e": {"Al1": 2.15, "C2": -0.66, "H3": 0.02, "H4": 0.04, "H5": 0.05, "F6": -0.88, "H7": -0.39}, "work_function_eV": {"clean": 4.91, "with_it": 5.16}, "d_band_centre_of_the_bonded_atoms_when_clean_eV": -0.83, "largest_move_of_a_slab_atom_Å": 0.2, "wavenumbers_cm-1": "15 71 85 136 170 207 223 294 309 431 490 673 784 815 1148 1375 1384 1702 2908 2987 3006"}}, "notes": ["No barrier was sought between the gas and its adsorbed state."], "run_times": ["a search for a fragment's poses with the learned potential PET-MAD (71 atoms): 463 s on 16 vCPUs (AMD EPYC).", "a search for a step's saddles with the learned potential PET-MAD (71 atoms): 740 s on 16 vCPUs (AMD EPYC).", "rev-vdW-DF2 search for a saddle and its ends in our DFT code, with the learned potential PET-MAD choosing the steps, 2 runs (71 atoms): 128 to 1,593 s each on 16 vCPUs (AMD EPYC).", "rev-vdW-DF2 relaxation of a slab in our DFT code (64 atoms): 22 s on 16 vCPUs (AMD EPYC).", "rev-vdW-DF2 single point on a slab in our DFT code, with a search for lower electronic states, 3 runs (64 to 71 atoms): 15 to 615 s each on 16 vCPUs (AMD EPYC, Intel Xeon).", "r²SCAN+rVV10 single point on a slab in our DFT code, with a search for lower electronic states, 2 runs (64 to 71 atoms): 202 to 254 s each on 16 vCPUs (Intel Xeon).", "optB88-vdW single point on a slab in our DFT code, with a search for lower electronic states, 2 runs (64 to 71 atoms): 29 to 45 s each on 16 vCPUs (AMD EPYC, Intel Xeon).", "RPBE single point on a slab in our DFT code, with a search for lower electronic states, 2 runs (64 to 71 atoms): 24 to 75 s each on 16 vCPUs (AMD EPYC, Intel Xeon).", "searches for saddles and their ends with a learned potential, and not DFT (71 atoms): 22 s on one shared H100.", "rev-vdW-DF2 force constants of an adsorbate by finite differences in our DFT code, 2 runs (71 atoms): 193 to 474 s each on 16 vCPUs (AMD EPYC, Intel Xeon)."]}